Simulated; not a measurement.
{"material": "Fdd2 PdF₄(100) on Pnna SnWO₄(010)", "family": "junctions of semiconductors and insulators", "design": {"substrate": "SnWO4", "film": "PdF4", "fit": 1}, "method": "One abrupt interface between two stoichiometric slabs in vacuum, at 0 K, with the film strained to the substrate. Indices are on the axes of each space group's standard setting. Each crystal was relaxed beforehand in r²SCAN+rVV10 in VASP. The learned potential PET-MAD ranked its faces and endings, and with D3 chose the arrangement, and but for magnetic metals and some other magnets set the film's thinning and inner displacements and each slab's far face, which DFT holds as they are. r²SCAN+rVV10 in our DFT code (PAW, 480 eV, dipole correction) relaxed up to 6 Å on each side of the interface, and the same atoms of each slab alone, for up to three pairs of endings. The values are those of the pair with the highest work of separation less the cost of its two cuts, which is the potential's less what the bare slabs gain in DFT. Band edges are those of the unstrained bulk crystals in HSE06, plus any spin–orbit shift from r²SCAN in VASP, lined up by the atoms' potentials in each slab's middle, and followed to the interface along any field there.", "check_against_measurements": {"summary": "The valence offsets were compared with published measurements on 103 pairs, whatever face was measured, and the conduction offsets on 40, many of them derived from measured gaps. They were 0.91 and 0.93 eV off (root mean square). Half of the valence offsets were within 0.38 eV, but 19 missed by over 1 eV, and the worst by 3.9 eV. Sorted afterwards, those with a face that is said to be made neutral by a partly filled plane, or with a warning of a field, did no better than predicting no change, and those with a gap of over 6 eV were about 1.2 eV off. The work and the dipole are unchecked. About a fifth of the library was added after this comparison: most of its magnets, ordered alloys and semimetals, every crystal of over 24 atoms, and those with Pr, Nd or a noble gas.", "properties": {"valence offset": {"bar": "missed, with a mean error in a change of 0.92 eV, against a bar of 0.35 and 1.76 for predicting no change", "least_change_taken_as_resolved": "0.95 eV"}, "conduction offset": {"bar": "missed, with a mean error in a change of 0.70 eV, against a bar of 0.35 and 1.42 for predicting no change", "least_change_taken_as_resolved": "0.95 eV"}}}, "warnings": ["Nothing tests how far the two crystals would react in time, or whether this interface could be grown. Other faces, endings or oxygen contents can give very different values."], "caution": "Some of these results are doubtful; see the notes after them.", "substrate": {"formula": "SnWO4", "space_group": "Pnna", "lattice_lengths_A": [5.564, 11.667, 4.98], "face": "(010)", "cells_in_the_ending": 1, "outer_planes_before_relaxing": "Sn, O₂ at 1.2 Å, O₂ at 2.4 Å, W₂ at 2.9 Å (the cut goes through a plane of Sn₂, and leaves it partly filled, with Sn)", "on_the_relaxed_bare_face": "each element's outermost atom lies at a depth of 0.0 Å for Sn, 0.8 Å for O and 2.5 Å for W", "hse06_gap_eV": 1.78, "r2scan_rvv10_gap_without_spin_orbit_coupling_eV": 1.25, "spin_orbit_coupling_included": true, "bare_ionisation_energy_eV": 5.54, "bare_electron_affinity_eV": 3.76}, "film": {"formula": "PdF4", "space_group": "Fdd2", "lattice_lengths_A": [9.1, 9.437, 5.586], "face": "(100)", "cells_in_the_ending": 1, "outer_planes_before_relaxing": "F₂, Pd at 1.2 Å, F₄ at 2.4 Å (the cut goes through a plane of F₄, and leaves it partly filled, with F₂)", "on_the_relaxed_bare_face": "each element's outermost atom lies at a depth of 0.0 Å for F and 1.4 Å for Pd", "note": "The lattice lengths are the unstrained crystal's, and the bare levels the strained film's.", "hse06_gap_eV": 2.96, "r2scan_rvv10_gap_without_spin_orbit_coupling_eV": 1.27, "spin_orbit_coupling_included": true, "bare_ionisation_energy_eV": 12.15, "bare_electron_affinity_eV": 9.19}, "fit": "2 cells of PdF₄(100) on 2 of SnWO₄(010), with [01-1] along [100], in 55.4 Å² and 196 atoms; the film is strained by +4.1% and +1.0% in the plane and −2.1% along its normal", "values": {"valence_offset_eV": -1.17, "conduction_offset_eV": 0.01, "work_of_separation_J_per_m2": 2.05, "shortest_distance_across_A": 1.91, "interface_dipole_eV": 5.44, "alignment": "between types I and II, as the two conduction edges are nearly level"}, "standard_errors": {}, "definitions": {"valence_offset_eV": "The film's valence edge less the substrate's.", "conduction_offset_eV": "The film's conduction edge less the substrate's.", "work_of_separation_J_per_m2": "The energy to part the interface into two relaxed slabs, with the film still strained.", "shortest_distance_across_A": "The shortest distance between an atom of the substrate and one of the film.", "interface_dipole_eV": "How far joining raises the film's levels against the substrate's, from where a common vacuum level puts them."}, "search": ["the learned potential PET-MAD, with D3's dispersion, relaxed 32 placings, and has a work of separation of 2.20 J/m² for this one", "SnWO₄ ends, before relaxing and in one cell of its face, in Sn, O₂ at 1.2 Å, O₂ at 2.4 Å, W₂ at 2.9 Å (the cut goes through a plane of Sn₂, and leaves it partly filled, with Sn)", "PdF₄ ends, before relaxing and in one cell of its face, in F₂, Pd at 1.2 Å, F₄ at 2.4 Å (the cut goes through a plane of F₄, and leaves it partly filled, with F₂)"], "other_endings": [], "bonding": "shortest distance across 1.91 Å (F–Sn, the film's atom first); contacts within 1.17 times their covalent radii and 0.7 Å of both atoms' shortest: F–Sn 12.6 per nm² at 1.91–2.24 Å", "structure": {"cell_A": [[0.0, 5.564, 0.0], [-9.959, 0.0, 0.0], [0.0, 0.0, 60.48]], "symbols": "Sn O O O O W W O O O O Sn Sn O O O O W W O O O O Sn Sn O O O O W W O O O O Sn Sn O O O O W W O O O O Sn Sn O O O O W W O O O O Sn Sn O O O O W W O O O O Sn Sn O O O O W W O O O O Sn Sn O O O O W W O O O O Sn F F Pd F F F F Pd F F F F Pd F F F F Pd F F F F Pd F F F F Pd F F F F Pd F F F F Pd F F F F Pd F F F F Pd F F F F Pd F F F F Pd F F F F Pd F F F F Pd F F F F Pd F F F F Pd F F F F Pd F F F F Pd F F F F Pd F F F F Pd F F", "substrate_atoms": 96, "positions_from_the_learned_potential_A": [[-1.22, 3.9, 6.97], [-4.51, 4.72, 7.87], [-0.6, 2.09, 7.82], [-2.66, 0.75, 8.95], [-2.23, 3.66, 8.91], [-1.28, 1.72, 9.48], [-3.75, 4.56, 9.53], [-5.14, 0.43, 10.06], [-9.7, 3.18, 10.09], [-2.99, 5.02, 11.22], [-2.0, 2.25, 11.15], [-1.39, 4.17, 12.38], [-3.59, 1.39, 12.38], [-2.0, 0.55, 13.6], [-2.98, 3.33, 13.6], [-0.0, 4.86, 14.74], [-4.98, 2.08, 14.74], [-3.73, 3.68, 15.3], [-1.24, 0.89, 15.3], [-2.49, 4.86, 15.86], [-2.49, 2.08, 15.86], [-0.49, 0.55, 17.0], [-4.49, 3.33, 17.0], [-1.1, 4.17, 18.22], [-3.88, 1.39, 18.22], [-4.49, 5.01, 19.43], [-0.49, 2.23, 19.43], [-2.49, 0.7, 20.58], [-2.49, 3.48, 20.58], [-1.24, 1.89, 21.13], [-3.73, 4.67, 21.13], [-4.98, 0.7, 21.69], [-0.0, 3.48, 21.69], [-2.98, 5.01, 22.83], [-2.0, 2.23, 22.83], [-1.39, 4.17, 24.05], [-3.59, 1.39, 24.05], [-2.04, 0.41, 25.12], [-2.97, 3.21, 25.12], [-0.03, 4.73, 26.28], [-4.95, 1.89, 26.16], [-3.72, 3.57, 26.87], [-1.22, 0.81, 26.91], [-2.53, 4.76, 27.38], [-2.52, 1.96, 27.34], [-0.52, 0.55, 28.52], [-4.53, 3.23, 28.47], [-4.89, 1.95, 29.93], [-6.2, 3.9, 6.97], [-9.49, 4.72, 7.87], [-5.58, 2.09, 7.82], [-7.64, 0.75, 8.95], [-7.21, 3.66, 8.91], [-6.26, 1.72, 9.48], [-8.73, 4.56, 9.53], [-0.17, 0.43, 10.06], [-4.72, 3.18, 10.09], [-7.97, 5.02, 11.22], [-6.98, 2.25, 11.15], [-6.37, 4.17, 12.38], [-8.57, 1.39, 12.38], [-6.98, 0.55, 13.6], [-7.96, 3.33, 13.6], [-4.98, 4.86, 14.74], [-9.96, 2.08, 14.74], [-8.71, 3.68, 15.3], [-6.22, 0.89, 15.3], [-7.47, 4.86, 15.86], [-7.47, 2.08, 15.86], [-5.47, 0.55, 17.0], [-9.47, 3.33, 17.0], [-6.08, 4.17, 18.22], [-8.86, 1.39, 18.22], [-9.47, 5.01, 19.43], [-5.47, 2.23, 19.43], [-7.47, 0.7, 20.58], [-7.47, 3.48, 20.58], [-6.22, 1.89, 21.13], [-8.71, 4.67, 21.13], [-9.96, 0.7, 21.69], [-4.98, 3.48, 21.69], [-7.96, 5.01, 22.83], [-6.98, 2.23, 22.83], [-6.37, 4.17, 24.05], [-8.57, 1.39, 24.05], [-7.01, 0.41, 25.11], [-7.92, 3.2, 25.13], [-5.03, 4.69, 26.22], [-9.95, 1.96, 26.2], [-8.72, 3.58, 26.94], [-6.2, 0.76, 26.88], [-7.45, 4.75, 27.41], [-7.43, 1.95, 27.33], [-5.4, 0.59, 28.53], [-9.35, 3.14, 28.53], [-9.13, 1.3, 30.03], [-9.41, 1.31, 53.51], [-7.15, 2.65, 53.28], [-8.55, 2.23, 52.17], [-0.28, 2.01, 51.08], [-7.79, 0.74, 51.42], [-0.32, 4.83, 51.01], [-7.72, 3.43, 50.81], [-0.95, 0.61, 49.9], [-6.74, 4.87, 48.8], [-9.34, 0.65, 48.93], [-9.37, 3.44, 48.67], [-6.74, 2.08, 48.72], [-0.93, 3.39, 47.62], [-7.66, 0.58, 46.6], [-0.29, 2.05, 46.52], [-7.77, 3.44, 46.52], [-0.19, 4.75, 46.43], [-8.39, 4.78, 45.41], [-9.24, 0.71, 44.36], [-6.89, 4.92, 44.35], [-6.9, 2.14, 44.24], [-9.24, 3.49, 44.22], [-8.39, 2.0, 43.16], [-0.19, 1.97, 42.15], [-7.76, 0.66, 42.07], [-0.3, 4.83, 42.06], [-7.66, 3.36, 41.97], [-0.92, 0.6, 40.96], [-6.75, 4.88, 39.9], [-9.38, 0.75, 39.89], [-9.39, 3.53, 39.78], [-6.75, 2.1, 39.76], [-0.93, 3.39, 38.71], [-7.66, 0.58, 37.69], [-0.29, 2.05, 37.61], [-7.77, 3.44, 37.61], [-0.19, 4.75, 37.52], [-8.39, 4.78, 36.5], [-9.17, 0.64, 35.24], [-6.88, 4.82, 35.45], [-6.79, 2.07, 34.66], [-9.21, 3.41, 35.38], [-8.55, 2.09, 34.05], [-0.51, 2.16, 33.52], [-8.15, 0.97, 32.57], [-0.72, 0.36, 31.29], [-8.05, 3.63, 32.9], [-1.77, 1.86, 32.03], [-0.45, 2.85, 30.94], [-6.81, 2.79, 30.33], [-4.43, 4.09, 53.51], [-2.17, 5.43, 53.28], [-3.57, 5.02, 52.17], [-5.26, 4.79, 51.08], [-2.81, 3.52, 51.42], [-5.3, 2.05, 51.01], [-2.74, 0.65, 50.81], [-5.93, 3.39, 49.9], [-1.76, 2.09, 48.8], [-4.36, 3.43, 48.93], [-4.39, 0.66, 48.67], [-1.76, 4.86, 48.72], [-5.91, 0.61, 47.62], [-2.68, 3.36, 46.6], [-5.27, 4.83, 46.52], [-2.79, 0.66, 46.52], [-5.17, 1.97, 46.43], [-3.41, 1.99, 45.41], [-4.26, 3.49, 44.36], [-1.91, 2.14, 44.35], [-1.92, 4.92, 44.24], [-4.26, 0.71, 44.22], [-3.42, 4.78, 43.16], [-5.17, 4.75, 42.15], [-2.78, 3.44, 42.07], [-5.28, 2.05, 42.06], [-2.68, 0.58, 41.97], [-5.9, 3.39, 40.96], [-1.77, 2.1, 39.9], [-4.4, 3.53, 39.89], [-4.41, 0.75, 39.78], [-1.77, 4.89, 39.76], [-5.91, 0.61, 38.71], [-2.68, 3.36, 37.69], [-5.27, 4.83, 37.61], [-2.79, 0.66, 37.61], [-5.17, 1.97, 37.52], [-3.44, 1.98, 36.52], [-4.25, 3.39, 35.36], [-1.93, 2.04, 35.45], [-1.83, 4.85, 34.91], [-4.26, 0.65, 35.35], [-3.52, 4.76, 34.16], [-5.43, 4.75, 33.49], [-2.78, 3.43, 32.82], [-5.38, 0.84, 31.4], [-3.09, 0.7, 32.93], [-6.25, 3.73, 32.05], [-4.56, 3.66, 31.06], [-2.94, 1.63, 30.32]], "relaxed_positions_A": [[-1.22, 3.9, 6.97], [-4.51, 4.72, 7.87], [-0.6, 2.09, 7.82], [-2.66, 0.75, 8.95], [-2.23, 3.66, 8.91], [-1.28, 1.72, 9.48], [-3.75, 4.56, 9.53], [-5.14, 0.43, 10.06], [-9.7, 3.18, 10.09], [-2.99, 5.02, 11.22], [-2.0, 2.25, 11.15], [-1.39, 4.17, 12.38], [-3.59, 1.39, 12.38], [-2.0, 0.55, 13.6], [-2.98, 3.33, 13.6], [-0.0, 4.86, 14.74], [-4.98, 2.08, 14.74], [-3.73, 3.68, 15.3], [-1.24, 0.89, 15.3], [-2.49, 4.86, 15.86], [-2.49, 2.08, 15.86], [-0.49, 0.55, 17.0], [-4.49, 3.33, 17.0], [-1.1, 4.17, 18.22], [-3.88, 1.39, 18.22], [-4.49, 5.01, 19.43], [-0.49, 2.23, 19.43], [-2.49, 0.7, 20.58], [-2.49, 3.48, 20.58], [-1.24, 1.89, 21.13], [-3.73, 4.67, 21.13], [-4.98, 0.7, 21.69], [-0.0, 3.48, 21.69], [-2.98, 5.01, 22.83], [-2.0, 2.23, 22.83], [-1.39, 4.17, 24.05], [-3.59, 1.39, 24.05], [-2.04, 0.4, 25.11], [-2.96, 3.18, 25.11], [-0.14, 4.57, 26.24], [-4.84, 1.7, 26.14], [-3.75, 3.46, 26.88], [-1.19, 0.69, 26.94], [-2.62, 4.73, 27.36], [-2.4, 1.95, 27.32], [-0.5, 0.39, 28.54], [-4.51, 3.03, 28.47], [-4.98, 1.72, 29.93], [-6.2, 3.9, 6.97], [-9.49, 4.72, 7.87], [-5.58, 2.09, 7.82], [-7.64, 0.75, 8.95], [-7.21, 3.66, 8.91], [-6.26, 1.72, 9.48], [-8.73, 4.56, 9.53], [-0.17, 0.43, 10.06], [-4.72, 3.18, 10.09], [-7.97, 5.02, 11.22], [-6.98, 2.25, 11.15], [-6.37, 4.17, 12.38], [-8.57, 1.39, 12.38], [-6.98, 0.55, 13.6], [-7.96, 3.33, 13.6], [-4.98, 4.86, 14.74], [-9.96, 2.08, 14.74], [-8.71, 3.68, 15.3], [-6.22, 0.89, 15.3], [-7.47, 4.86, 15.86], [-7.47, 2.08, 15.86], [-5.47, 0.55, 17.0], [-9.47, 3.33, 17.0], [-6.08, 4.17, 18.22], [-8.86, 1.39, 18.22], [-9.47, 5.01, 19.43], [-5.47, 2.23, 19.43], [-7.47, 0.7, 20.58], [-7.47, 3.48, 20.58], [-6.22, 1.89, 21.13], [-8.71, 4.67, 21.13], [-9.96, 0.7, 21.69], [-4.98, 3.48, 21.69], [-7.96, 5.01, 22.83], [-6.98, 2.23, 22.83], [-6.37, 4.17, 24.05], [-8.57, 1.39, 24.05], [-7.0, 0.4, 25.07], [-7.92, 3.17, 25.07], [-5.11, 4.5, 26.21], [-9.82, 1.78, 26.24], [-8.76, 3.49, 26.95], [-6.21, 0.68, 26.86], [-7.54, 4.78, 27.33], [-7.32, 1.97, 27.29], [-5.42, 0.4, 28.49], [-9.35, 3.16, 28.52], [-9.25, 0.31, 30.39], [-9.69, 1.33, 53.42], [-7.43, 2.67, 53.18], [-8.83, 2.25, 52.07], [-0.56, 2.03, 50.99], [-8.07, 0.76, 51.32], [-0.6, 4.85, 50.92], [-8.0, 3.45, 50.72], [-1.23, 0.63, 49.81], [-7.02, 4.89, 48.71], [-9.62, 0.66, 48.84], [-9.65, 3.46, 48.58], [-7.02, 2.09, 48.62], [-1.2, 3.41, 47.53], [-7.94, 0.6, 46.51], [-0.57, 2.07, 46.43], [-8.04, 3.46, 46.42], [-0.47, 4.77, 46.34], [-8.67, 4.8, 45.32], [-9.51, 0.72, 44.26], [-7.17, 4.94, 44.25], [-7.17, 2.16, 44.14], [-9.52, 3.51, 44.13], [-8.67, 2.02, 43.07], [-0.47, 1.99, 42.06], [-8.04, 0.68, 41.97], [-0.57, 4.85, 41.97], [-7.94, 3.38, 41.88], [-1.2, 0.62, 40.87], [-7.02, 4.9, 39.81], [-9.66, 0.77, 39.8], [-9.66, 3.55, 39.69], [-7.03, 2.12, 39.67], [-1.2, 3.41, 38.61], [-7.94, 0.6, 37.6], [-0.57, 2.07, 37.52], [-8.04, 3.46, 37.51], [-0.47, 4.77, 37.42], [-8.68, 4.8, 36.41], [-9.45, 0.66, 35.2], [-7.17, 4.85, 35.35], [-7.03, 2.04, 34.45], [-9.47, 3.46, 35.25], [-8.82, 2.05, 33.93], [-0.79, 2.07, 33.47], [-8.48, 0.85, 32.42], [-0.82, -0.54, 31.28], [-8.26, 3.52, 32.71], [-1.93, 1.61, 31.95], [-0.39, 2.09, 30.81], [-6.89, 2.51, 30.28], [-4.71, 4.11, 53.42], [-2.45, 5.45, 53.18], [-3.85, 5.04, 52.07], [-5.54, 4.81, 50.99], [-3.09, 3.54, 51.32], [-5.58, 2.07, 50.92], [-3.02, 0.67, 50.72], [-6.21, 3.41, 49.81], [-2.04, 2.11, 48.71], [-4.64, 3.45, 48.84], [-4.67, 0.68, 48.58], [-2.04, 4.88, 48.62], [-6.18, 0.62, 47.53], [-2.96, 3.38, 46.51], [-5.55, 4.85, 46.43], [-3.06, 0.68, 46.42], [-5.45, 1.99, 46.34], [-3.69, 2.01, 45.32], [-4.54, 3.51, 44.26], [-2.19, 2.16, 44.25], [-2.19, 4.94, 44.14], [-4.54, 0.73, 44.13], [-3.69, 4.8, 43.07], [-5.45, 4.77, 42.06], [-3.06, 3.46, 41.97], [-5.55, 2.07, 41.97], [-2.96, 0.6, 41.88], [-6.18, 3.4, 40.87], [-2.05, 2.12, 39.81], [-4.68, 3.55, 39.8], [-4.68, 0.77, 39.69], [-2.05, 4.9, 39.67], [-6.18, 0.62, 38.61], [-2.96, 3.38, 37.6], [-5.55, 4.85, 37.52], [-3.06, 0.68, 37.51], [-5.45, 1.99, 37.42], [-3.72, 2.02, 36.43], [-4.52, 3.46, 35.33], [-2.22, 2.13, 35.38], [-2.14, 5.01, 34.93], [-4.61, 0.73, 35.29], [-3.81, 4.83, 34.13], [-5.69, 4.65, 33.42], [-3.04, 3.52, 32.98], [-5.53, 0.51, 31.29], [-3.44, 0.82, 32.97], [-6.41, 3.55, 31.97], [-4.64, 3.35, 31.09], [-3.04, 1.27, 30.28]], "largest_force_eV_per_A": 0.033}, "notes_on_the_results": {"warnings": ["SnWO₄'s bare levels, and so the dipole, are those of its partly filled plane, and may be far from a real surface's. So may the line-up, where the crystals hardly bond.", "Alone, the slab of PdF₄ has states deep in its gap, as a face that isn't fully reconstructed does. Its bare levels, the dipole and the work may therefore be far from a real surface's, and so may the line-up where the crystals hardly bond.", "The joined cell has next to no gap in r²SCAN, so the offsets depend on how the states there are filled.", "The joined cell has rearranged, moving an atom of Sn in SnWO₄ by 1.3 Å and an atom of F in PdF₄ by 2.4 Å, and another search could end elsewhere.", "The crystals have begun to react or mix, and the values include that. These atoms have lost at least half of their shortest bonds to their own crystal, and are bonded to the other: 1 Sn of SnWO₄ (from O to F) and 2 F of PdF₄ (from Pd to Sn).", "Alone, the slab of PdF₄ has rearranged, moving an atom of F by 2.3 Å, much as in the joined cell. Its bare levels are that slab's, and the work is measured against it.", "The calculated cell of PdF₄ differs in shape from its measured one by over 5%, so the fit and the strains may not be the real crystal's."]}, "run_times": ["structure search with the learned potential PET-MAD and D3 (196 atoms): 724 s on 16 vCPUs (AMD EPYC).", "r²SCAN+rVV10 potentials and edges of a bulk crystal in our DFT code, 2 runs (10 to 24 atoms): 9 s each on 16 vCPUs (AMD EPYC).", "HSE06 band edges of a bulk crystal in our DFT code (24 atoms): 11 s on 60 vCPUs (AMD EPYC).", "HSE06 band edges of a bulk crystal in our DFT code (10 atoms): 19 s on 16 vCPUs (Intel Xeon).", "r²SCAN+rVV10 relaxation of a slab in our DFT code, 4 runs (96 to 196 atoms): 97 to 3,054 s each on 16 vCPUs (AMD EPYC).", "r²SCAN+rVV10 single point of a slab in our DFT code, 3 runs (96 to 196 atoms): 36 to 222 s each on 16 vCPUs (AMD EPYC)."]}